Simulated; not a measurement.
{"subject": "A step of wet etching: the Si–Si bond of Si(SiH₃)(SnH₃)(OH)–SiH₃, attacked in water by HF₂⁻, with 3 further water molecules", "context": "The cluster is a free molecule that stands for one site of SiGeSn, with no lattice to hold it. The etchant is met in buffered and dilute HF. Clusters and etchants are crossed systematically, so this needn't be a workable etch, and one step's rate isn't a film's etch rate.", "cluster_smiles": "O[Si:1]([SiH3])([SnH3])[SiH3:2]", "etchant_smiles": "[F-:3].F", "numbered_atoms": "1 is the centre, 2 leaves it, and 3 or an atom like it attacks. Protons on N, O, S and halogens are free to move, so the names are of the starting forms.", "total_charge": -1, "method": {"search": "A learned potential (OrbMol-v2), with a correction for the solvent that we fitted to DFT, searched at random for the complexes, intermediates and saddles, with protons passing directly or by way of the other molecules. It kept only paths on which the named etchant breaks the named bond, though a water may bind the centre too, and which leave the cluster's other bonds whole. So an attack by another of the molecules, on another bond or on a capping group may be faster. Most of that search ran on a quicker network that we taught to copy the potential, which then refined the lowest. All structures are closed shells, so no path by way of radicals, or of the solid's own electrons and holes, was searched.", "structures_and_vibrations": "B3LYP-D4 in PySCF, in a C-PCM continuum of water with SMD's radii (but at least 2 Å for metals), then converged the lowest candidates, followed each saddle downhill to both its ends by relaxations in short steps, and gave the vibrations, by differences of its forces. Its basis is def2-SVP on H to F, and def2-TZVP on heavier atoms without the main groups' f functions, with diffuse functions on N, chalcogens and halogens. Every structure, vibration and energy here is from DFT or beyond. ", "energies": "Final energies are single points by PySCF, in the def2-TZVPD basis with density fitting, in SMD's continuum of water at 25 °C, with SMD18's radii for Br and I and at least 2 Å for each metal. Elements past Kr have def2's scalar-relativistic core potentials, and there is no other relativity, no spin–orbit coupling and no counterpoise correction. The second continuum is C-PCM, with 1.2 times the van der Waals radii (1.32 Å for H, and at least 2.4 Å for metals) and no surface tensions. The values in a vacuum are on the same structures. There most ions with two or more negative charges don't bind their last electrons, which only the basis holds in. CCSD(T) is a composite estimate of its basis limit in a vacuum, with ωB97M-V's solvation energy added: Hartree–Fock in quadruple zeta, MP2's correlation extrapolated from triple and quadruple zeta (both by PySCF), and Psi4's DLPNO-CCSD(T) less its local MP2 in triple zeta, with its normal cut-offs, but for a tight one on pairs and looser ones on triples. The bases are jun-cc-pV(n+d)Z for H, B to F and Al to Cl, cc-pwCVnZ for the d block, and aug-cc-pwCVnZ less its highest diffuse shell for the heavier p block, with core potentials from Cu on. The d block's outer cores and the heavier p block's d shells are correlated, and other cores are frozen. On 14 small reactions of ours, the local approximation was 0.014 eV (0.6% of their mean size) from canonical CCSD(T) on average, and at most 0.04 eV (3%), and bound every complex a little too weakly.", "charges_and_bond_orders": "Charges, Wiberg's bond orders (both in intrinsic atomic orbitals) and frontier levels are ωB97M-V's in SMD. Atoms are numbered by their lines in that point's own structure, and angles are in degrees.", "free_energies": "A free energy adds to each method's energy the zero-point and thermal terms of a rigid rotor and harmonic oscillator, with Grimme's free-rotor entropy for soft modes, at 1 mol/L. Each state is the lowest arrangement that was found for it, with no symmetry number or entropy of conformers, so values are for one bond. Changes of conformer and of hydrogen bonds, the moves of protons away from an intermediate's centre or within the reactants' and products' complexes, and a metal's uptake of water are all taken to be fast.", "barriers_and_rates": "The barrier is the largest rise in free energy along the path, from the separate reactants, their complex, or any intermediate that is reached before that rise's top. B3LYP-D4, with estimated thermal terms, judges which minima off the path are so reached. But where such a minimum seemed deep enough to raise the barrier, and its way in lay within about 30 kJ/mol of that top, ωB97M-V at 25 °C settles it for all methods. Every method's barrier is along the path that is lowest by ωB97M-V, which needn't be its own lowest. Rates are Eyring's, with no tunnelling or recrossing. The continuum is that of pure water at 25 °C at every temperature, which is a rough stand-in for a hot or concentrated bath, and its own entropy is counted in the energy. Bringing molecules together costs a gas's entropy here, so a barrier from the separate reactants probably grows too fast with temperature, by roughly 15 kJ/mol in 100 K, and these rates give no reliable activation energy."}, "known_errors": "These calculations missed their check against measurements, in every method. On 31 measured rates of molecules in water, ωB97M-V's barriers are 13 kJ/mol (17%) off on average, which is over a hundredfold in rate. It orders 49 of 53 clearly different pairs of molecules' rates rightly, but its differences are about as far off as the measured ones are large. Against 19 etch rates of Si, Ge and their compounds, each taken as one site's barrier, it's 27 kJ/mol (30%) off, and orders only 16 of 21 clear pairs rightly, so it doesn't predict selectivities. Its 22 activation energies are 30 kJ/mol (51%) too low on average. No molecule tested an oxidation, fluoride's attack on Si, or any bond of Si or Ge but Si–O, and nothing tested HfO₂, ZrO₂, a low-k film or any III–V compound but AlN. For Si–Si and Si–H bonds, ωB97M-V's barriers are 4 kJ/mol (5%) off on average against five etch rates of silicon, in baths with no oxidant. In our own tests, three new searches in place of the one, with an earlier and less thorough way of following them up, moved 102 barriers by 4 kJ/mol (6%) on average, 13 of them by over 10, and by at most 26. Converging and vibrating the structures again in a triple-zeta basis on every atom moved 21 smaller cases' barriers by 1.2 kJ/mol (1.4%) on average, and by at most 4. The forces leave out the grid's response. Adding it, on a finer grid, moved 34 structures' free energies by 0.3 kJ/mol on average (0.4% of a typical barrier), and by at most 3.", "separate_reactants": {"about": "The zero of every level is the cluster alone at 1 mol/L, and the etchant together with its waters at 1 mol/L, each in the continuum. The etchant's waters are arranged as in a further search, for forms with fewer hydrogen bonds, whose softer vibrations lower the free energy. ", "cluster": {"centre": "Si2", "centre's_charge": 0.45, "centre's_neighbours": [{"atoms": "Si2–Si4", "group": "SiH₃, which leaves", "length_ang": 2.353, "bond_order": 0.96, "charge": 0.36}, {"atoms": "Si2–O1", "group": "OH", "length_ang": 1.682, "bond_order": 0.74, "charge": -0.9, "hydrogen_bonds_accepted": 0, "angle_from_the_leaving_atom": 111}, {"atoms": "Si2–Si3", "group": "SiH₃", "length_ang": 2.345, "bond_order": 0.98, "charge": 0.39, "angle_from_the_leaving_atom": 110}, {"atoms": "Si2–Sn5", "group": "SnH₃", "length_ang": 2.595, "bond_order": 0.92, "charge": 0.49, "angle_from_the_leaving_atom": 109}], "highest_filled_eV": -8.89, "lowest_empty_eV": 0.671}, "etchant_with_its_waters": {"molecules": "HF₂⁻ + 3 H₂O", "highest_filled_eV": -11.33, "imaginary_modes_counted_as_real_per_cm": ["52i"]}}, "mechanism": "associative: the centre takes a new group, and the bond breaks afterwards", "lowest_path_found": [{"point": "the reactants' complex", "molecules": "Si₃SnH₁₀O + HF₂⁻ + 3 H₂O", "free_energy_at_25_C_kJ_per_mol": {"ωB97M-V": 27.9, "PBE0-D3(BJ)": 22.3, "r²SCAN-D4": 18.0, "LC-ωPBE-D3(BJ)": 30.8, "ωB97M-V in C-PCM": 28.3}, "energy_without_thermal_terms_by_ωB97M-V_kJ_per_mol": -47.8, "centre": "Si2", "centre's_charge": 0.45, "centre's_neighbours": [{"atoms": "Si2–Si5", "group": "SiH₃, which leaves", "length_ang": 2.351, "bond_order": 0.96, "charge": 0.36}, {"atoms": "Si2–O1", "group": "OH", "length_ang": 1.669, "bond_order": 0.76, "charge": -0.9, "hydrogen_bonds_accepted": 1, "angle_from_the_leaving_atom": 111}, {"atoms": "Si2–Si3", "group": "SiH₃", "length_ang": 2.345, "bond_order": 0.98, "charge": 0.39, "angle_from_the_leaving_atom": 111}, {"atoms": "Si2–Sn4", "group": "SnH₃", "length_ang": 2.601, "bond_order": 0.91, "charge": 0.46, "angle_from_the_leaving_atom": 107}]}, {"point": "saddle 1", "what": "Between the two ends of its descents, Si2–F6 forms.", "unstable_mode_per_cm": "115i", "that_mode_mostly_changes": ["Si2–F6"], "free_energy_at_25_C_kJ_per_mol": {"ωB97M-V": 62.2, "PBE0-D3(BJ)": 64.2, "r²SCAN-D4": 57.4, "LC-ωPBE-D3(BJ)": 68.7, "ωB97M-V in C-PCM": 51.2}, "energy_without_thermal_terms_by_ωB97M-V_kJ_per_mol": -12.5, "centre": "Si2", "centre's_charge": 0.55, "centre's_neighbours": [{"atoms": "Si2–Si5", "group": "SiH₃, which leaves", "length_ang": 2.345, "bond_order": 0.95, "charge": 0.36}, {"atoms": "Si2–O1", "group": "OH", "length_ang": 1.697, "bond_order": 0.7, "charge": -0.87, "hydrogen_bonds_accepted": 1, "angle_from_the_leaving_atom": 117}, {"atoms": "Si2–Si3", "group": "SiH₃", "length_ang": 2.341, "bond_order": 0.95, "charge": 0.39, "angle_from_the_leaving_atom": 115}, {"atoms": "Si2–Sn4", "group": "SnH₃", "length_ang": 2.624, "bond_order": 0.88, "charge": 0.38, "angle_from_the_leaving_atom": 103}, {"atoms": "Si2–F6", "group": "F", "length_ang": 2.302, "bond_order": 0.14, "charge": -0.71, "hydrogen_bonds_accepted": 1, "angle_from_the_leaving_atom": 79}]}, {"point": "intermediate 1", "what": "an adduct", "molecules": "Si₃SnH₁₀OF⁻ + HF + 3 H₂O", "free_energy_at_25_C_kJ_per_mol": {"ωB97M-V": 30.6, "PBE0-D3(BJ)": 34.1, "r²SCAN-D4": 27.1, "LC-ωPBE-D3(BJ)": 51.7, "ωB97M-V in C-PCM": 18.2}, "energy_without_thermal_terms_by_ωB97M-V_kJ_per_mol": -43.1, "centre": "Si2", "centre's_charge": 0.95, "centre's_neighbours": [{"atoms": "Si2–Si5", "group": "SiH₃, which leaves", "length_ang": 2.34, "bond_order": 0.95, "charge": 0.33}, {"atoms": "Si2–O1", "group": "OH", "length_ang": 1.687, "bond_order": 0.69, "charge": -0.87, "hydrogen_bonds_accepted": 1, "angle_from_the_leaving_atom": 118}, {"atoms": "Si2–Si3", "group": "SiH₃", "length_ang": 2.337, "bond_order": 0.95, "charge": 0.34, "angle_from_the_leaving_atom": 118}, {"atoms": "Si2–Sn4", "group": "SnH₃", "length_ang": 3.145, "bond_order": 0.37, "charge": -0.02, "angle_from_the_leaving_atom": 81}, {"atoms": "Si2–F6", "group": "F", "length_ang": 1.713, "bond_order": 0.48, "charge": -0.61, "hydrogen_bonds_accepted": 1, "angle_from_the_leaving_atom": 101}]}, {"point": "held point 1", "what": "No lower saddle was found for this part, in which Si2–Si5 breaks. In its place this is the structure relaxed with Si2–Si5 held apart, from which DFT falls to the bonded side when it's let go.", "force_left_on_that_bond_eV_per_ang": 0.15, "free_energy_at_25_C_kJ_per_mol": {"ωB97M-V": 78.1, "PBE0-D3(BJ)": 80.4, "r²SCAN-D4": 76.7, "LC-ωPBE-D3(BJ)": 100.8, "ωB97M-V in C-PCM": 73.7}, "energy_without_thermal_terms_by_ωB97M-V_kJ_per_mol": -3.2, "centre": "Si2", "centre's_charge": 1.0, "centre's_neighbours": [{"atoms": "Si2–Si5", "group": "SiH₃, which leaves", "length_ang": 3.365, "bond_order": 0.19, "charge": -0.2}, {"atoms": "Si2–O1", "group": "OH", "length_ang": 1.661, "bond_order": 0.75, "charge": -0.89, "hydrogen_bonds_accepted": 1, "angle_from_the_leaving_atom": 84}, {"atoms": "Si2–Si3", "group": "SiH₃", "length_ang": 2.341, "bond_order": 0.94, "charge": 0.33, "angle_from_the_leaving_atom": 72}, {"atoms": "Si2–Sn4", "group": "SnH₃", "length_ang": 2.573, "bond_order": 0.92, "charge": 0.43, "angle_from_the_leaving_atom": 75}, {"atoms": "Si2–F6", "group": "F", "length_ang": 1.668, "bond_order": 0.54, "charge": -0.62, "hydrogen_bonds_accepted": 0, "angle_from_the_leaving_atom": 176}]}, {"point": "intermediate 2", "what": "an intermediate with the bond broken and a new group on the centre", "molecules": "Si₂SnH₇OF + SiH₃⁻ + HF + 3 H₂O", "free_energy_at_25_C_kJ_per_mol": {"ωB97M-V": 76.4, "PBE0-D3(BJ)": 82.2, "r²SCAN-D4": 74.9, "LC-ωPBE-D3(BJ)": 98.4, "ωB97M-V in C-PCM": 71.7}, "energy_without_thermal_terms_by_ωB97M-V_kJ_per_mol": 5.3, "centre": "Si2", "centre's_charge": 1.05, "centre's_neighbours": [{"atoms": "Si2–Si5", "group": "SiH₃, which leaves", "length_ang": 4.129, "bond_order": 0, "charge": -0.27}, {"atoms": "Si2–O1", "group": "OH", "length_ang": 1.648, "bond_order": 0.79, "charge": -0.9, "hydrogen_bonds_accepted": 1, "angle_from_the_leaving_atom": 88}, {"atoms": "Si2–Si3", "group": "SiH₃", "length_ang": 2.357, "bond_order": 0.95, "charge": 0.36, "angle_from_the_leaving_atom": 68}, {"atoms": "Si2–Sn4", "group": "SnH₃", "length_ang": 2.595, "bond_order": 0.91, "charge": 0.44, "angle_from_the_leaving_atom": 71}, {"atoms": "Si2–F6", "group": "F", "length_ang": 1.649, "bond_order": 0.59, "charge": -0.6, "hydrogen_bonds_accepted": 0, "angle_from_the_leaving_atom": 165}]}, {"point": "saddle 2", "what": "Between the two ends of its descents, H22 moves from O8 to Si5.", "unstable_mode_per_cm": "295i", "that_mode_mostly_changes": ["Si5–H22", "O8–H22"], "free_energy_at_25_C_kJ_per_mol": {"ωB97M-V": 79.9, "PBE0-D3(BJ)": 82.3, "r²SCAN-D4": 71.7, "LC-ωPBE-D3(BJ)": 96.9, "ωB97M-V in C-PCM": 75.9}, "energy_without_thermal_terms_by_ωB97M-V_kJ_per_mol": 9.9, "centre": "Si2", "centre's_charge": 1.04, "centre's_neighbours": [{"atoms": "Si2–Si5", "group": "SiH₃, which leaves", "length_ang": 4.231, "bond_order": 0, "charge": -0.15}, {"atoms": "Si2–O1", "group": "OH", "length_ang": 1.645, "bond_order": 0.8, "charge": -0.9, "hydrogen_bonds_accepted": 1, "angle_from_the_leaving_atom": 94}, {"atoms": "Si2–Si3", "group": "SiH₃", "length_ang": 2.357, "bond_order": 0.94, "charge": 0.35, "angle_from_the_leaving_atom": 67}, {"atoms": "Si2–Sn4", "group": "SnH₃", "length_ang": 2.593, "bond_order": 0.91, "charge": 0.44, "angle_from_the_leaving_atom": 68}, {"atoms": "Si2–F6", "group": "F", "length_ang": 1.65, "bond_order": 0.58, "charge": -0.6, "hydrogen_bonds_accepted": 0, "angle_from_the_leaving_atom": 159}], "other_changing_bonds": [{"atoms": "Si5–H22", "length_ang": 2.023, "bond_order": 0.38}, {"atoms": "O8–H22", "length_ang": 1.109, "bond_order": 0.53}]}, {"point": "the products' complex", "molecules": "Si₂SnH₇OF₂⁻ + SiH₄ + 3 H₂O", "free_energy_at_25_C_kJ_per_mol": {"ωB97M-V": -85.2, "PBE0-D3(BJ)": -51.5, "r²SCAN-D4": -71.1, "LC-ωPBE-D3(BJ)": -61.1, "ωB97M-V in C-PCM": -84.9}, "energy_without_thermal_terms_by_ωB97M-V_kJ_per_mol": -158.8, "centre": "Si2", "centre's_charge": 1.16, "centre's_neighbours": [{"atoms": "Si2–Si5", "group": "SiH₄, which leaves", "length_ang": 4.511, "bond_order": 0, "charge": 0.57}, {"atoms": "Si2–O1", "group": "OH", "length_ang": 1.697, "bond_order": 0.68, "charge": -0.88, "hydrogen_bonds_accepted": 1}, {"atoms": "Si2–Si3", "group": "SiH₃", "length_ang": 2.358, "bond_order": 0.91, "charge": 0.3}, {"atoms": "Si2–Sn4", "group": "SnH₃", "length_ang": 2.604, "bond_order": 0.88, "charge": 0.36}, {"atoms": "Si2–F6", "group": "F", "length_ang": 1.766, "bond_order": 0.44, "charge": -0.67, "hydrogen_bonds_accepted": 0}, {"atoms": "Si2–F7", "group": "F", "length_ang": 1.771, "bond_order": 0.42, "charge": -0.63, "hydrogen_bonds_accepted": 1}]}], "barrier": {"at_25_C_kJ_per_mol": {"ωB97M-V": 79.9, "PBE0-D3(BJ)": 82.3, "r²SCAN-D4": 76.7, "LC-ωPBE-D3(BJ)": 100.8, "ωB97M-V in C-PCM": 75.9}, "range_over_the_methods_kJ_per_mol": 24.9, "that_range_as_percent_of_ωB97M-V's_barrier": 31, "by_ωB97M-V_it_runs": "from the separate reactants to saddle 2", "its_parts_by_ωB97M-V_kJ_per_mol": {"energy_in_a_vacuum": -50.6, "the_continuum": 60.6, "zero_point_energy": 1.8, "thermal_enthalpy": -8.6, "minus_T_times_entropy": 76.8}, "the_same_rise_by_the_structures'_B3LYP-D4_kJ_per_mol": 92.9}, "rates": [{"celsius": 25, "barrier_by_ωB97M-V_kJ_per_mol": 79.9, "log10_of_the_rate_per_second_with_1_mol_per_L_of_etchant": {"ωB97M-V": -1.2, "PBE0-D3(BJ)": -1.6, "r²SCAN-D4": -0.6, "LC-ωPBE-D3(BJ)": -4.9, "ωB97M-V in C-PCM": -0.5}, "log10_of_the_dilute_rate_constant_from_the_separate_reactants_by_ωB97M-V_L_per_mol_s": -1.2}, {"celsius": 80, "barrier_by_ωB97M-V_kJ_per_mol": 93.2, "log10_of_the_rate_per_second_with_1_mol_per_L_of_etchant": {"ωB97M-V": -0.9, "PBE0-D3(BJ)": -1.3, "r²SCAN-D4": -0.5, "LC-ωPBE-D3(BJ)": -4.0, "ωB97M-V in C-PCM": -0.3}}], "net_reaction": {"about": "That bond's reaction with the neutral reagent, between separate molecules in the continuum with no explicit water, each at 1 mol/L but for water, which is pure. Against eight measured equilibria, ωB97M-V's net reactions are 28 kJ/mol (109%) too favourable for the four in which HF replaces a borate's OH, and 6 (47%) off on average for the rest. Against the NBS tables (Wagman et al., J. Phys. Chem. Ref. Data 11, Suppl. 2, 1982), ωB97M-V in SMD hydrates a lone HF 14 kJ/mol (43%) too weakly, and a water 4 kJ/mol (16%) too strongly, which by itself makes the side with HF too high.", "smiles": "F + O[Si]([SiH3])([SiH3])[SnH3] >> O[Si](F)([SiH3])[SnH3] + [SiH4]", "free_energy_at_25_C_kJ_per_mol": {"ωB97M-V": -132.0, "PBE0-D3(BJ)": -106.6, "r²SCAN-D4": -124.4, "LC-ωPBE-D3(BJ)": -115.4, "CCSD(T)": -123.6, "ωB97M-V in C-PCM": -132.3}, "energy_without_thermal_terms_by_ωB97M-V_kJ_per_mol": -125.0}, "other_saddles_or_held_points": {"about": "These are the structures' own B3LYP-D4 energies, with no thermal terms, above the reactants' complex. None is on the paths above.", "list": [{"between": ["the reactants' complex", "a side reaction's product"], "is_a_saddle": true, "energy_kJ_per_mol": 38.5, "changing_bonds_ang": ["Si–Sn 2.67", "Si–F 2.13"]}, {"between": ["the products' complex", "intermediate 1"], "is_a_saddle": true, "energy_kJ_per_mol": 90.8, "changing_bonds_ang": ["O–H 1.03", "Si–Si 3.76", "Si–H 2.26"]}, {"between": ["the products' complex", "an intermediate with the bond broken and a new group on the centre"], "is_a_saddle": true, "energy_kJ_per_mol": 95.4, "changing_bonds_ang": ["Si–H 2.10", "O–H 1.21", "O–H 1.07", "O–H 1.21"]}, {"between": ["intermediate 2", "an intermediate with the bond broken and a new group on the centre"], "is_a_saddle": true, "energy_kJ_per_mol": 100.9, "changing_bonds_ang": ["Si–F 2.48", "F–H 1.20", "O–H 1.15"]}]}, "starts_in_the_search": 26697, "series": ["Si(SiH₃)(OH)R–SiH₃, in which what changes is the group R on the centre", "Si(SiH₃)(SnH₃)(OH)–SiH₃ with each etchant"], "structures_ang": {"the separate cluster": ["O 1.414 1.613 0.447", "Si 0.271 0.422 0.126", "Si -1.007 0.221 2.083", "Si -1.113 1.021 -1.680", "Sn 1.419 -1.844 -0.406", "H 2.071 1.806 -0.241", "H -0.157 -0.187 3.232", "H -1.680 1.503 2.425", "H -2.046 -0.820 1.862", "H -1.848 2.286 -1.410", "H -2.104 -0.064 -1.911", "H -0.313 1.202 -2.921", "H 0.260 -3.073 -0.717", "H 2.404 -2.367 0.903", "H 2.428 -1.717 -1.792"], "the reactants' complex": ["O 0.493 0.789 -1.315", "Si -0.443 -0.592 -1.348", "Si -1.807 -0.462 -3.251", "Sn -1.977 -0.776 0.744", "Si 0.885 -2.530 -1.417", "F 0.430 1.364 3.574", "F 1.125 2.892 2.008", "O 1.567 -0.869 2.506", "O -0.537 3.177 -0.139", "O 2.347 0.952 0.552", "H 1.228 0.827 -0.628", "H -1.002 -0.369 -4.499", "H -2.650 -1.685 -3.319", "H -2.702 0.725 -3.182", "H -2.254 0.751 1.479", "H -1.307 -1.811 1.947", "H -3.514 -1.437 0.336", "H -0.005 -3.723 -1.441", "H 1.752 -2.618 -0.211", "H 1.759 -2.569 -2.622", "H 0.744 2.102 2.847", "H 1.099 -0.139 2.970", "H 0.857 -1.448 2.185", "H 0.026 3.122 0.664", "H -0.280 2.383 -0.650", "H 2.156 0.207 1.171", "H 2.010 1.737 1.041"], "saddle 1": ["O 0.469 -0.782 -1.319", "Si 1.173 0.469 -0.412", "Si 1.976 2.294 -1.638", "Sn 3.297 -0.891 0.308", "Si 0.159 1.020 1.629", "F -0.784 1.429 -1.153", "F -4.098 1.941 1.128", "O -2.781 -1.969 0.618", "O -3.061 0.512 -0.502", "O -0.267 -2.970 0.162", "H -0.357 -0.448 -1.711", "H 1.626 2.121 -3.075", "H 3.459 2.426 -1.559", "H 1.397 3.579 -1.164", "H 4.447 0.043 1.207", "H 2.963 -2.250 1.333", "H 4.221 -1.565 -0.994", "H 1.096 0.827 2.774", "H -1.014 0.139 1.870", "H -0.300 2.434 1.672", "H 0.307 -2.970 0.943", "H -3.398 -2.602 0.222", "H -2.151 0.868 -0.756", "H -2.919 -0.390 -0.117", "H -3.642 1.326 0.438", "H -1.884 -2.368 0.488", "H 0.065 -2.223 -0.393"], "intermediate 1": ["O 0.245 -0.554 -1.527", "Si 0.550 0.874 -0.682", "Si 2.223 2.264 -1.540", "Sn 3.043 -0.821 0.213", "Si 0.204 0.880 1.631", "F -0.865 1.681 -1.212", "F -4.598 1.872 0.943", "O -2.477 -1.701 1.010", "O -3.254 0.416 -0.470", "O -0.202 -2.820 -0.025", "H -0.506 -0.502 -2.141", "H 3.075 1.542 -2.521", "H 3.077 2.735 -0.418", "H 1.678 3.470 -2.234", "H 4.433 -0.441 1.256", "H 2.602 -2.342 1.037", "H 3.986 -1.586 -1.087", "H 1.332 1.634 2.242", "H 0.177 -0.485 2.213", "H -1.066 1.560 2.029", "H 0.561 -2.874 0.574", "H -3.165 -2.384 0.989", "H -2.454 0.887 -0.775", "H -2.930 -0.370 0.052", "H -4.029 1.272 0.366", "H -1.656 -2.151 0.686", "H 0.015 -2.058 -0.611"], "held point 1": ["O -1.430 -0.807 -0.466", "Si -1.889 0.446 0.523", "Si -1.972 2.553 -0.494", "Sn -0.826 0.347 2.863", "Si 1.277 1.498 0.086", "F -3.479 0.017 0.792", "F 1.955 -2.213 -2.702", "O -0.002 -0.282 -2.664", "O 0.000 -2.838 0.713", "O 2.333 -2.099 -0.340", "H -0.887 -0.608 -1.282", "H -3.390 2.954 -0.765", "H -1.403 3.573 0.423", "H -1.269 2.604 -1.802", "H 0.520 -0.722 2.953", "H -1.930 -0.209 4.085", "H -0.303 1.900 3.386", "H 1.624 1.631 -1.400", "H 2.021 2.738 0.563", "H 2.377 0.486 0.426", "H 2.136 -2.167 -1.678", "H 0.669 -0.989 -2.775", "H 0.519 0.504 -2.416", "H 0.018 -2.613 1.657", "H -0.574 -2.144 0.304", "H 1.482 -2.401 0.097", "H 2.425 -1.158 -0.086"], "intermediate 2": ["O 1.655 0.370 -0.618", "Si 1.227 -1.199 -0.882", "Si 2.002 -2.501 0.924", "Sn -1.239 -1.408 -1.663", "Si -1.242 -0.953 2.418", "F 2.109 -1.717 -2.175", "F -0.615 3.418 1.105", "O -1.686 2.589 -1.237", "O 0.710 1.556 1.717", "O 0.707 2.040 -2.399", "H 1.339 1.051 -1.294", "H 1.312 -3.816 0.928", "H 1.807 -1.824 2.228", "H 3.459 -2.739 0.722", "H -1.356 -1.011 -3.335", "H -2.279 -0.341 -0.809", "H -1.838 -3.004 -1.470", "H -1.007 -2.077 1.410", "H -1.068 -1.802 3.676", "H -2.767 -0.978 2.372", "H -0.182 2.286 -2.029", "H -1.375 2.908 -0.359", "H -2.067 1.713 -1.060", "H 0.064 0.807 2.009", "H -0.004 2.570 1.384", "H 1.196 2.874 -2.468", "H 1.136 1.190 0.905"], "saddle 2": ["O 0.519 1.644 0.848", "Si 0.882 0.278 1.691", "Si 2.778 -0.712 0.701", "Sn -1.257 -1.103 2.181", "Si -0.082 -2.317 -1.508", "F 1.405 0.761 3.179", "F -2.754 1.329 -1.381", "O -0.842 0.527 -2.579", "O -1.975 2.384 0.817", "O 1.189 2.075 -1.779", "H 2.041 1.651 -1.967", "H 3.966 0.117 1.050", "H 2.657 -0.761 -0.776", "H 2.990 -2.080 1.236", "H -2.258 -1.276 0.803", "H -0.874 -2.665 2.781", "H -2.176 -0.296 3.396", "H 0.444 -2.404 -0.085", "H 1.017 -3.110 -2.199", "H -1.139 -3.407 -1.421", "H -0.442 1.968 0.862", "H -0.584 -0.485 -2.203", "H -1.708 0.885 -2.032", "H -2.330 1.962 -0.023", "H -2.456 1.961 1.545", "H 1.053 1.960 -0.808", "H -0.066 1.112 -2.330"], "the products' complex": ["O -0.810 -2.548 -0.502", "Si 0.056 -1.175 -0.997", "Si 2.332 -1.410 -1.569", "Sn -1.216 1.094 -1.124", "Si 2.687 2.402 -0.204", "F -0.382 -1.488 -2.679", "F 0.458 -0.899 0.705", "O -3.088 0.085 2.203", "O -0.456 0.837 2.564", "O -2.466 -2.626 1.742", "H -1.236 -3.006 -1.242", "H 2.660 -2.853 -1.771", "H 2.658 -0.720 -2.849", "H 3.280 -0.894 -0.540", "H -1.216 1.797 -2.706", "H -0.628 2.350 -0.090", "H -2.897 0.959 -0.721", "H 2.271 1.687 1.024", "H 2.251 3.818 -0.128", "H 4.166 2.350 -0.331", "H -2.168 0.411 2.363", "H -3.307 0.425 1.320", "H -0.364 1.706 2.143", "H -1.870 -2.588 0.961", "H -0.073 0.214 1.906", "H 2.072 1.760 -1.390", "H -2.712 -1.689 1.908"]}, "run_times": ["search by a learned potential (OrbMol-v2) plus a model of solvation, 3 runs (27 atoms): 546 to 932 s each on 32 vCPUs (AMD EPYC).", "convergence of saddles, with the descents to their ends, by B3LYP-D4 in C-PCM water, in PySCF, 16 runs (27 atoms): 624 to 2,337 s each on 8 vCPUs (AMD EPYC, Intel Xeon).", "relaxation of the lowest candidates by B3LYP-D4 in C-PCM water, in PySCF, 8 runs (27 atoms): 92 to 4,670 s each on 8 vCPUs (AMD EPYC, Intel Xeon).", "vibrations by B3LYP-D4 in C-PCM water, in PySCF, 7 runs (27 atoms): 488 to 688 s each on 32 vCPUs (AMD EPYC, Intel Xeon).", "def2-TZVPD single points in PySCF, in four functionals in SMD water, and in ωB97M-V also in C-PCM and a vacuum, 16 runs (2 to 27 atoms): 11 to 1,330 s each on 4 vCPUs (AMD EPYC, Intel Xeon).", "search by a learned potential (OrbMol-v2) plus a model of solvation, 3 runs (12 to 15 atoms): 61 to 333 s each on 16 vCPUs (AMD EPYC).", "relaxation of the lowest candidates by B3LYP-D4 in C-PCM water, in PySCF, 5 runs (2 to 15 atoms): 12 to 351 s each on 4 vCPUs (AMD EPYC).", "vibrations by B3LYP-D4 in C-PCM water, in PySCF (15 atoms): 227 s on 16 vCPUs (AMD EPYC).", "vibrations by B3LYP-D4 in C-PCM water, in PySCF, 4 runs (2 to 12 atoms): 7 to 258 s each on 4 vCPUs (AMD EPYC, Intel Xeon).", "search by a learned potential (OrbMol-v2) plus a model of solvation, 2 runs (2 to 5 atoms): 11 to 16 s each on 4 vCPUs (AMD EPYC)."]}